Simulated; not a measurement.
{"material": "amorphous SiO₂/largely crystalline HfO₂ with an oxide layer of 50% Ga and 50% V", "family": "dipole layers between amorphous silica and largely crystalline hafnia", "design": {"dopant": "V", "codopant": "Ga", "share": 50}, "added_cations_1e14_per_cm2": {"Ga": 3.63, "V": 3.63}, "method": "Learned potentials made this structure. NEP89 quenched the two films, and PET-MAD relaxed them, and then, with every mass set to 25 u, melted the middle of the stack at 5000 K, held it at 3200 K for 4.5 ps, cooled it to 1400 K in 9 ps and then to 100 K, and relaxed it. r²SCAN at 500 eV (PAW, Γ point, dipole correction) then relaxed it for up to 12 steps, towards 0.12 eV/Å. Atoms tagged 0 stayed where the potentials put them, and those tagged 2 moved as one body. The undoped stacks' and crystalline oxides' values were calculated beforehand in the DFT code, with the same PAW files. A threshold shift is the vacuum step of a blank, which is the same stack with a layer of HfO₂, less this stack's.", "check_against_measurements": "This method missed its check: for six elements, differences between mean shifts were 0.32 V off, where 0.25 was allowed and predicting no change gives 0.44. That supports a large change's direction, and not its size. The other quantities are unchecked. No measured shift was compared for Ga. No measured shift was compared for V.", "limits": "There is no silicon channel, gate metal or fixed charge, and the layer was put at the interface by hand. The potentials have no explicit long-range electrostatics. PET-MAD's energies favour large dipoles more than r²SCAN's do, so it probably exaggerates differences between layers. The slab's free faces can set its gap. The melt's height is fixed by an assumed volume for each oxide, which the added thickness mostly repeats.", "note": "This is one small glass. Its step scatters from glass to glass by 0.6 to 1.2 V, depending on the layer, so only the mean of many is a prediction. A state's shares are as the DFT code divides it among the atoms, and another division would give other shares.", "zero_of_the_shifts": "The blank only adds HfO₂ to HfO₂, which should shift nothing, yet its vacuum step lies 0.26 ± 0.05 V from that of the stack with no layer, for an unknown cause. So the zero of these shifts is unsure by about that much, and those from the blank were mostly more negative than the measured ones. This layer's mean shift is negative from the blank and positive from the stack with no layer, so the calculation doesn't show which way it moves a threshold.", "threshold_shift_of_all_cells_V": {"mean": -0.063, "standard_error": 0.073, "cells": 124, "mean_from_the_stack_with_no_layer": 0.216}, "r2SCAN": {"vacuum_step_hafnia_less_silica_eV": -2.217, "slab_gap_eV": 1.361, "highest_filled_state_shares": {"O": 0.94, "Si": 0.05, "Hf": 0.0, "Ga": 0.0, "V": 0.0}, "lowest_empty_state_shares": {"O": 0.27, "Si": 0.0, "Hf": 0.03, "Ga": 0.0, "V": 0.7}, "threshold_shift_V": 1.201, "largest_force_left_eV_per_angstrom": 0.063, "dopants": {"Ga": {"effective_coordination_number": 4.28, "oxygen_bond_angstrom": 1.874, "share_of_its_oxygens_on_Si": 0.19, "share_of_its_oxygens_on_Hf": 0.62}, "V": {"effective_coordination_number": 4.14, "oxygen_bond_angstrom": 1.734, "share_of_its_oxygens_on_Si": 0.06, "share_of_its_oxygens_on_Hf": 0.71}}, "Si_O_Si_bridges": 47, "oxygens_on_one_Si": 3, "O_O_bonds": 0}, "structure_from_the_learned_potentials": {"cell_angstrom": [10.5, 10.5, 29.0], "elements": "O Si O O O Si Si Si Si O O Si O O O O Si O O O O O O Si O Si O O O O O Si O O O O Si O O Si O O Si O Si Si O O O Si Si Si Si O Si Si O Si O O O Si Si O O O O O O O O O O Hf O O O Hf Hf Hf O O O Hf O O O O Hf Hf Hf Hf O Hf Hf O O O O O Hf Hf O O O Hf Hf Hf O O O O O O O Hf O O O O O O O Hf O O Hf Hf Hf O O Hf O O O O Hf O O O O O O Hf O Ga O O O O O O O V O V V O V O O Ga O O O O Ga Ga", "tags": "100111011111110000011000110101110111101010111000010100011101000001110001222211122121211111112122112221212221222211121112211212122111221122112212111111111111111111111111", "positions_angstrom": [[3.21, 10.385, 9.749], [4.524, 10.298, 5.703], [1.972, 4.996, 6.249], [2.07, 9.588, 12.129], [2.032, 5.133, 10.609], [3.8, 2.8, 11.978], [3.104, 3.962, 6.82], [9.483, 5.42, 11.436], [5.831, 9.136, 11.023], [0.769, 8.496, 10.287], [7.518, 3.593, 13.17], [0.576, 9.063, 11.801], [2.944, 1.438, 11.944], [6.66, 3.152, 10.442], [4.598, 0.019, 7.341], [3.506, 0.895, 5.04], [0.924, 6.164, 6.715], [7.426, 4.479, 6.097], [9.435, 8.549, 8.413], [0.248, 5.016, 12.393], [4.742, 10.043, 11.81], [1.912, 10.171, 6.645], [0.801, 6.593, 8.284], [9.848, 1.529, 6.048], [8.406, 6.126, 12.681], [7.172, 5.139, 13.304], [3.828, 8.836, 5.479], [7.822, 1.373, 11.975], [4.62, 3.964, 6.153], [0.01, 7.216, 18.467], [4.362, 5.967, 10.257], [10.416, 7.539, 9.281], [3.237, 8.404, 7.998], [5.296, 2.457, 12.527], [2.291, 6.403, 13.094], [6.745, 1.297, 18.135], [3.228, 10.467, 11.385], [7.57, 10.186, 7.297], [5.823, 5.366, 12.464], [2.565, 8.672, 6.524], [9.89, 10.18, 11.831], [9.697, 3.078, 6.454], [6.84, 2.661, 11.967], [7.382, 9.462, 11.291], [5.727, 6.194, 11.042], [2.15, 1.126, 5.923], [9.974, 0.565, 7.361], [9.91, 5.659, 6.331], [6.497, 2.114, 6.684], [3.42, 4.735, 9.845], [7.138, 0.727, 6.113], [8.478, 0.147, 11.172], [8.919, 4.444, 6.802], [8.658, 4.427, 8.421], [4.135, 9.626, 8.626], [7.382, 4.34, 9.495], [5.463, 9.15, 9.435], [1.892, 5.104, 12.23], [6.092, 4.233, 8.299], [4.165, 5.952, 15.096], [2.488, 2.455, 6.819], [8.942, 10.105, 8.179], [6.124, 3.7, 6.755], [1.508, 7.546, 6.041], [8.492, 1.073, 5.268], [6.955, 5.85, 10.086], [8.727, 0.37, 9.594], [9.666, 6.627, 10.389], [3.309, 4.565, 8.285], [6.03, 0.002, 5.168], [0.724, 1.404, 5.191], [3.928, 3.342, 10.466], [3.625, 2.732, 22.142], [5.375, 3.848, 22.423], [0.128, 5.259, 21.941], [5.369, 5.219, 23.892], [0.665, 4.516, 18.316], [5.324, 8.101, 18.532], [7.28, 5.305, 19.766], [7.128, 1.266, 23.533], [7.126, 0.009, 21.951], [8.029, 9.067, 14.403], [1.874, 10.469, 23.905], [5.383, 2.714, 18.778], [7.123, 7.983, 22.134], [8.992, 4.222, 20.267], [3.218, 6.392, 17.958], [2.723, 0.44, 15.552], [1.859, 7.994, 18.522], [3.573, 0.127, 19.84], [0.003, 5.689, 19.932], [0.151, 0.319, 19.749], [3.614, 5.259, 21.941], [7.116, 0.129, 19.8], [8.879, 3.847, 22.426], [8.872, 5.222, 23.893], [9.094, 9.383, 20.131], [1.847, 9.366, 20.277], [8.881, 10.47, 23.903], [5.376, 10.47, 23.906], [5.373, 9.1, 22.433], [3.577, 5.406, 19.836], [3.622, 0.008, 21.949], [3.987, 1.243, 17.938], [0.128, 2.732, 22.144], [3.619, 6.51, 23.527], [1.876, 3.85, 22.43], [8.539, 2.376, 17.792], [0.127, 0.01, 21.945], [0.122, 7.984, 22.137], [5.379, 2.412, 23.952], [1.868, 7.663, 23.956], [5.282, 1.349, 20.195], [1.99, 1.498, 19.824], [5.268, 9.327, 20.29], [3.627, 1.263, 23.533], [8.482, 1.054, 16.209], [8.774, 1.3, 19.674], [5.35, 4.102, 20.308], [1.878, 2.412, 23.96], [5.373, 7.66, 23.955], [0.086, 2.067, 18.423], [4.251, 2.958, 15.787], [7.12, 6.513, 23.522], [8.708, 6.72, 20.169], [7.118, 5.258, 21.937], [3.216, 4.758, 16.588], [8.874, 9.1, 22.429], [0.128, 1.261, 23.533], [7.882, 6.375, 17.809], [5.404, 6.503, 19.673], [1.242, 6.882, 14.716], [7.13, 2.733, 22.139], [8.869, 7.662, 23.953], [5.386, 5.069, 17.085], [1.93, 6.644, 20.106], [1.871, 9.1, 22.43], [3.621, 7.983, 22.142], [0.114, 8.01, 13.009], [3.62, 9.143, 18.364], [1.872, 5.22, 23.903], [8.877, 2.413, 23.959], [7.086, 8.976, 18.607], [0.122, 6.514, 23.526], [9.049, 9.001, 16.994], [8.767, 5.604, 16.396], [0.915, 9.929, 18.023], [7.103, 5.723, 14.847], [1.585, 5.26, 15.669], [1.967, 2.812, 16.883], [9.033, 3.873, 16.585], [2.842, 3.87, 12.781], [3.492, 3.808, 18.501], [5.62, 6.183, 15.874], [7.125, 3.72, 18.491], [8.9, 9.983, 15.676], [1.475, 3.088, 18.749], [1.822, 8.116, 16.193], [3.277, 1.764, 16.456], [1.826, 4.056, 20.336], [9.71, 6.655, 15.163], [8.935, 7.65, 13.76], [10.497, 10.138, 15.049], [5.706, 7.673, 11.634], [5.614, 7.744, 16.515], [8.728, 4.212, 10.8], [8.762, 7.992, 18.698], [1.351, 9.896, 16.223]]}, "structure_after_r2SCAN": {"cell_angstrom": [10.5, 10.5, 29.0], "elements": "O Si O O O Si Si Si Si O O Si O O O O Si O O O O O O Si O Si O O O O O Si O O O O Si O O Si O O Si O Si Si O O O Si Si Si Si O Si Si O Si O O O Si Si O O O O O O O O O O Hf O O O Hf Hf Hf O O O Hf O O O O Hf Hf Hf Hf O Hf Hf O O O O O Hf Hf O O O Hf Hf Hf O O O O O O O Hf O O O O O O O Hf O O Hf Hf Hf O O Hf O O O O Hf O O O O O O Hf O Ga O O O O O O O V O V V O V O O Ga O O O O Ga Ga", "tags": "100111011111110000011000110101110111101010111000010100011101000001110001222211122121211111112122112221212221222211121112211212122111221122112212111111111111111111111111", "positions_angstrom": [[3.234, 10.402, 9.754], [4.524, 10.298, 5.703], [1.972, 4.996, 6.249], [2.103, 9.558, 12.108], [1.998, 5.006, 10.552], [3.822, 2.762, 11.965], [3.104, 3.962, 6.82], [9.53, 5.391, 11.379], [5.845, 9.081, 11.005], [0.812, 8.508, 10.221], [7.578, 3.52, 13.125], [0.614, 9.066, 11.726], [2.976, 1.398, 11.983], [6.7, 3.11, 10.422], [4.598, 0.019, 7.341], [3.506, 0.895, 5.04], [0.924, 6.164, 6.715], [7.426, 4.479, 6.097], [9.435, 8.549, 8.413], [0.271, 5.001, 12.377], [4.782, 10.009, 11.806], [1.912, 10.171, 6.645], [0.801, 6.593, 8.284], [9.848, 1.529, 6.048], [8.441, 6.083, 12.593], [7.25, 5.066, 13.214], [3.828, 8.836, 5.479], [7.797, 1.286, 11.97], [4.62, 3.964, 6.153], [0.137, 7.241, 18.21], [4.334, 5.893, 10.316], [10.427, 7.546, 9.257], [3.237, 8.404, 7.998], [5.32, 2.434, 12.509], [2.356, 6.397, 12.929], [6.859, 1.29, 17.866], [3.27, 10.442, 11.387], [7.57, 10.186, 7.297], [5.866, 5.302, 12.449], [2.565, 8.672, 6.524], [9.911, 10.158, 11.783], [9.697, 3.078, 6.454], [6.858, 2.598, 11.938], [7.412, 9.377, 11.241], [5.721, 6.148, 11.043], [2.15, 1.126, 5.923], [9.974, 0.565, 7.361], [9.91, 5.659, 6.331], [6.497, 2.114, 6.684], [3.42, 4.664, 9.839], [7.138, 0.727, 6.113], [8.479, 0.091, 11.148], [8.919, 4.444, 6.802], [8.658, 4.427, 8.421], [4.135, 9.626, 8.626], [7.382, 4.32, 9.476], [5.453, 9.103, 9.428], [1.909, 5.052, 12.168], [6.092, 4.233, 8.299], [4.256, 5.927, 14.885], [2.488, 2.455, 6.819], [8.942, 10.105, 8.179], [6.124, 3.7, 6.755], [1.508, 7.546, 6.041], [8.492, 1.073, 5.268], [6.95, 5.819, 10.084], [8.716, 0.372, 9.585], [9.693, 6.631, 10.373], [3.309, 4.565, 8.285], [6.03, 0.002, 5.168], [0.724, 1.404, 5.191], [3.94, 3.264, 10.439], [3.77, 2.757, 21.867], [5.52, 3.873, 22.149], [0.273, 5.283, 21.667], [5.513, 5.244, 23.618], [0.822, 4.533, 18.046], [5.453, 8.114, 18.283], [7.412, 5.32, 19.49], [7.272, 1.29, 23.258], [7.27, 0.034, 21.676], [8.089, 9.08, 14.214], [2.019, 10.494, 23.63], [5.508, 2.725, 18.501], [7.267, 8.007, 21.859], [9.144, 4.242, 19.984], [3.323, 6.39, 17.698], [2.864, 0.432, 15.27], [1.99, 8.004, 18.256], [3.704, 0.143, 19.568], [0.139, 5.71, 19.667], [0.286, 0.339, 19.479], [3.758, 5.284, 21.667], [7.242, 0.144, 19.524], [9.023, 3.872, 22.152], [9.016, 5.247, 23.619], [9.231, 9.399, 19.875], [1.984, 9.394, 20.009], [9.025, 10.494, 23.628], [5.52, 10.495, 23.632], [5.517, 9.125, 22.159], [3.711, 5.419, 19.566], [3.767, 0.033, 21.675], [4.124, 1.251, 17.658], [0.272, 2.757, 21.869], [3.763, 6.535, 23.252], [2.02, 3.874, 22.155], [8.664, 2.376, 17.523], [0.272, 0.035, 21.671], [0.266, 8.009, 21.862], [5.524, 2.437, 23.678], [2.012, 7.688, 23.682], [5.409, 1.378, 19.931], [2.124, 1.519, 19.554], [5.403, 9.358, 20.019], [3.771, 1.288, 23.258], [8.592, 1.065, 15.94], [8.906, 1.305, 19.401], [5.478, 4.122, 20.026], [2.023, 2.437, 23.685], [5.518, 7.685, 23.68], [0.209, 2.097, 18.174], [4.359, 2.985, 15.507], [7.265, 6.538, 23.248], [8.844, 6.734, 19.924], [7.263, 5.283, 21.663], [3.284, 4.749, 16.333], [9.018, 9.125, 22.155], [0.272, 1.286, 23.259], [7.984, 6.36, 17.601], [5.524, 6.531, 19.435], [1.296, 6.903, 14.522], [7.274, 2.758, 21.864], [9.013, 7.687, 23.679], [5.464, 5.063, 16.913], [2.066, 6.664, 19.848], [2.016, 9.125, 22.155], [3.765, 8.008, 21.868], [0.146, 7.964, 12.874], [3.753, 9.153, 18.111], [2.017, 5.245, 23.629], [9.021, 2.438, 23.685], [7.219, 8.97, 18.365], [0.266, 6.539, 23.252], [9.166, 9.028, 16.772], [8.84, 5.583, 16.171], [1.045, 9.96, 17.757], [7.218, 5.649, 14.759], [1.646, 5.273, 15.464], [2.092, 2.766, 16.639], [9.177, 3.869, 16.352], [2.865, 3.843, 12.756], [3.59, 3.8, 18.252], [5.699, 6.159, 15.688], [7.263, 3.71, 18.242], [9.006, 9.99, 15.441], [1.615, 3.099, 18.494], [1.945, 8.134, 15.971], [3.419, 1.76, 16.169], [1.954, 4.072, 20.075], [9.775, 6.681, 15.005], [8.964, 7.634, 13.603], [10.604, 10.118, 14.8], [5.701, 7.626, 11.637], [5.722, 7.734, 16.279], [8.762, 4.183, 10.77], [8.893, 8.004, 18.454], [1.48, 9.918, 15.957]]}, "run_times": ["melt and quench of 2 cells with the learned potential PET-MAD, 64 runs (168 atoms): 2,579 to 6,578 s each on 4 vCPUs (AMD EPYC, Intel Xeon).", "r²SCAN relaxation, 128 runs (168 atoms): 126 to 1,663 s each on 16 vCPUs (AMD EPYC, Intel Xeon).", "HSE06 single point, 4 runs (168 atoms): 616 to 1,709 s each on 16 vCPUs (AMD EPYC, Intel Xeon)."]}